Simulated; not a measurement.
{"formula": "TlBr", "space_group": "Pm-3m", "property": "sound speeds, the Debye temperature, and rough estimates of the thermal conductivity", "method": {"name": "Christoffel's equation for sound, starting from the crystal as relaxed in PBE", "program": "dft", "run_in": "PBE", "by_quantity": ["Debye temperature, longitudinal speed of sound, transverse speed of sound: PBE, from the elastic constants"], "in_general": "The elastic constants, from strained cells in the ground state's own method, give the speeds and the Debye temperature. Cahill's model gives the conductivity of a glass, and Slack's formula a rough one for the crystal, with no scattering calculated and the anharmonicity guessed from Poisson's ratio. In our test on 51 measured crystals, with r²SCAN's elastic constants, Slack's was typically off by a factor of 2.6, either way. The ground state's own program gives the stresses. Our own scripts fit the elastic constants to them, and apply the published formulas."}, "structure": {"cell": {"a": 4.053}, "sites": [["Tl", "1a", 0, 0, 0], ["Br", "1b", 0.5, 0.5, 0.5]], "relaxed_in": "PBE", "starting_structure": "a measured one from the Crystallography Open Database"}, "values": {"longitudinal_sound_speed_of_a_polycrystal_in_km/s": 2.05, "shear_sound_speed_of_a_polycrystal_in_km/s": 1.03, "Debye_mean_of_the_sound_speeds_in_km/s": 1.14, "highest_sound_speed_in_any_direction_in_km/s": 2.25, "lowest_sound_speed_in_any_direction_in_km/s": 0.87, "acoustic_impedance_of_a_polycrystal_in_MRayl": 14.5, "Debye_temperature_from_the_elastic_constants_in_K": 105, "least_lattice_thermal_conductivity_at_300_K_by_Cahill's_model_in_W/(m_K)": 0.22, "lattice_thermal_conductivity_at_300_K_by_Slack's_formula_in_W/(m_K)": 0.9}, "notes_on_the_results": {"notes": ["Sound, from the elastic constants by the DFT code's PBE: in a polycrystal 2.05 km/s lengthwise and 1.03 in shear, from a bulk modulus of 19.8 GPa, a shear modulus of 7.5 GPa and a density of 7.09 g/cm³. Its acoustic impedance is 14.5 MRayl.", "The three waves' speeds in km/s are 2.25, 0.87 and 0.87 along a. Over all directions they range from 0.87 to 2.25.", "Debye temperature: 105 K, from a mean speed of 1.14 km/s, which is over the single crystal's directions and weights the slowest waves most.", "Cahill's model gives 0.22 W/(m K) at 300 K for the conductivity that its lattice would have as a glass, which is roughly the least that it could have.", "Slack's formula gives 0.86 W/(m K) at 300 K, for 2 atoms in the primitive cell and a Grüneisen parameter of 1.99, which is only guessed from Poisson's ratio, 0.33. No scattering of phonons was calculated."]}, "run_times": {"this_calculation": ["PBE relaxation in a fixed cell for the elastic constants, 2 runs (2 atoms, 256 k-points, 1 step): 1 s each on 4 vCPUs (Intel Xeon)."]}}